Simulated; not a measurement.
{"step": "cyclo[CH2CH2CHCHCH]* → CpH* + H*", "abbreviations": {"CpH": "cyclopentadiene, C5H6"}, "face": "W(110)", "about": "Part of a network of reactions for the thermal atomic layer deposition of W on itself. The slab was cut from the crystal at rev-vdW-DF2's lattice (a = 3.172 Å), and is 6.7 Å thick, with its lowest 50% of atoms held. In rev-vdW-DF2's tests of this slab with Cl, CO and an adatom, a finer k-mesh than the energies' moved an energy of adsorption by up to 0.04 eV (2.1%), a wider cell (where the site was the same) by 0.010 eV (0.5%), and more held layers by 0.02 eV (0.8%), where the percentages are of those energies' mean size.", "method": "Plane-wave PAW DFT in our DFT code. rev-vdW-DF2 made the structures and vibrations, from starts that learned potentials proposed, and r²SCAN+rVV10, optB88-vdW and RPBE are single points on those structures. optB88-vdW is close kin to rev-vdW-DF2, so their agreement shows little, and RPBE has no dispersion, so it binds large fragments too weakly. A star marks what is adsorbed. Each fragment is alone in its cell on a clean face, where a film that grows is crowded and rough. Energies are electronic, with no zero-point energy unless they say so. The slab is W64, with its lowest 32 atoms held, in a cell of 1.14 nm² by 25 Å, with a dipole correction. Its k-mesh is 3×3 for structures and 3×3 for energies, which are extrapolated from a Gaussian smearing of 0.2 eV. Each energy had a search for lower electronic states. rev-vdW-DF2's also tested for a magnet, and the other methods have spin only where it found one. Wavenumbers are with the slab held still, so by the reduced mass the stretch of a bond to one of its atoms is too low, by up to about half where that atom is much the lighter. Reactants and products are each at their lowest found, and apart, from runs that aren't among those timed here. Atoms count as bonded within 1.22 times the sum of their covalent radii plus 0.1 Å, and hollows of different stacking aren't told apart.", "search": "The learned potential PET-MAD began 18 scans and 40 guesses with the bonds half made, and refined the lowest, which it also tried at 24 other places. Another learned potential climbed from 32 copies of the lowest tops. DFT tried 3 of the lowest paths, and a lower one may exist. Moves between sites and conformers are taken to be faster than the step. One calculator jumped between all these structures, which is the likely cause of any warning on its trajectory's energy.", "known_errors": ["Against 15 barriers of small molecules on Ru, Rh, Ir and NiAl, derived from measurements (three are those of functionals that match molecular beams, one of them RPBE), the mean absolute error was 0.41 eV (46% of the mean size) in rev-vdW-DF2, 0.50 (55%) in r²SCAN+rVV10, 0.35 (39%) in optB88-vdW and 0.16 (18%) in RPBE. On average rev-vdW-DF2 put the 7 from the gas 0.56 eV (77%) too low, the 5 splittings on the surface 0.29 eV (31%) too low and the 3 recombinations 0.28 eV (22%) too high. In rev-vdW-DF2, 29 differences between them of over 0.2 eV (0.87 on average) were 58% off, and 86% had the right sign. So rev-vdW-DF2 missed our pass mark (0.2 eV and 25%, with differences under 50% off and 85% right in sign). RPBE met it. Trends between faces are barely tested. No measured case had a halogen, a precursor or a large ligand, or was on Mo or a silicide.", "A random 162 steps were searched again on PET-MAD alone, about three times as hard and from another seed. In rev-vdW-DF2 its top was over 0.1 eV lower (about 14% of a typical barrier) in 24, and that much higher in 11. Only 10 of the lower ones were converged saddles that lead to the products, and those were at most 0.5 eV lower.", "As a test of the program alone, VASP made r²SCAN+rVV10 single points on the same structures for 1099 steps of smaller fragments without spin. Its barriers differed from our DFT code's by a mean 0.004 eV (0.6% of their mean size), and by at most 0.03."], "outcome": "The top is a saddle that was converged on DFT's forces, with a negative curvature along its mode. DFT relaxations from its two sides gave the structures before and after it. Those could stop at 0.05 eV/Å, so either may be a shelf and no true minimum.", "top_above_the_reactants_eV": {"rev-vdW-DF2": 0.15, "r²SCAN+rVV10": 0.16, "optB88-vdW": 0.19, "RPBE": 0.2, "range": "0.05 eV, 29% of their mean size (0.04 eV without RPBE)"}, "reaction_energy_eV": {"rev-vdW-DF2": -0.63, "r²SCAN+rVV10": -0.71, "optB88-vdW": -0.6, "RPBE": -0.57, "range": "0.14 eV, 22% of their mean size (0.11 eV without RPBE)", "signs": "agree"}, "rates": {"about": "By transition-state theory, at kT/h over the highest in free energy of the top and the two sides, with no tunnelling, diffusion or count of equivalent paths. Where two fragments meet, a constant is per site, and is to be multiplied by both coverages. The adsorbate's atoms vibrate harmonically on a rigid slab, with imaginary modes and those under 50 cm⁻¹ raised to that, which understates the entropy of what is loosely bound.", "°C": [200, 300, 400], "forward": {"rev-vdW-DF2_zero_point_change_to_the_top_eV": -0.09, "rev-vdW-DF2_prefactor_over_the_top_at_300_°C_per_s": "6.5e+12", "log10_rate_constant_per_s": {"rev-vdW-DF2": [12.1, 12.3, 12.4], "r²SCAN+rVV10": [12.0, 12.2, 12.3], "optB88-vdW": [11.7, 11.9, 12.1], "RPBE": [11.5, 11.8, 12.0], "range": [0.6, 0.5, 0.4], "range_without_RPBE": [0.4, 0.4, 0.3]}}, "backward": {"rev-vdW-DF2_zero_point_change_to_the_top_eV": 0.01, "rev-vdW-DF2_prefactor_over_the_top_at_300_°C_per_s": "9.8e+12", "log10_rate_constant_per_s": {"rev-vdW-DF2": [4.6, 6.1, 7.2], "r²SCAN+rVV10": [3.6, 5.3, 6.5], "optB88-vdW": [4.5, 6.0, 7.1], "RPBE": [4.6, 6.1, 7.2], "range": [1.0, 0.8, 0.7], "range_without_RPBE": [1.0, 0.8, 0.7]}}}, "in_rev-vdW-DF2": {"apart": {"cyclo[CH2CH2CHCHCH]*": "C to 2 W (×2); C to 1 W (×2); H to 1 W", "CpH*": "C to 2 W (×2); C to 1 W (×2); H to 1 W", "H*": "H to 3 W"}, "along_the_path": {"before": {"eV_against_the_top_on_the_structures_mesh": -0.09, "parting_C5–H6_Å": 1.2, "bonded": "C to 2 W (×2); C to 1 W (×2); H to 1 W"}, "top": {"eV_against_the_top_on_the_structures_mesh": 0.0, "parting_C5–H6_Å": 1.47, "bonded": "C to 2 W (×2); C to 1 W (×2); H to 1 W"}, "after": {"eV_against_the_top_on_the_structures_mesh": -0.67, "parting_C5–H6_Å": 2.54, "bonded": "C to 2 W (×2); C to 1 W (×2); H to 3 W; H to 1 W"}}, "at_the_top": {"bonds_to_the_slab_Å": {"C1–W(s)": [2.39, 2.4], "C3–W(s)": [2.4, 2.42], "C5–W(s)": [2.35], "H6–W(s)": [1.82], "C11–W(s)": [2.21]}, "own_bonds_Å": {"C1–C3": 1.5, "C3–C5": 1.49, "C5–C8": 1.52, "C1–C11": 1.5, "C8–C11": 1.53}, "bader_charge_e": -1.03, "bader_charges_e": {"C1": -0.32, "C3": -0.3, "C5": -0.14, "C8": 0.02, "C11": -0.27}, "work_function_eV": {"clean": 5.02, "with_it": 4.18}, "d_band_centre_of_the_bonded_atoms_when_clean_eV": 0.0, "largest_move_of_a_slab_atom_Å": 0.11, "wavenumbers_cm-1": "824i 120 132 170 228 311 365 454 552 572 679 693 788 855 880 882 905 918 965 1019 1038 1069 1112 1178 1188 1231 1267 1281 1459 1735 2591 2893 3017 3023 3033 3042", "structure_Å": "C1 0.00 0.00 2.04; H2 -0.28 0.90 2.60; C3 -0.92 -1.18 2.07; H4 -1.90 -1.09 2.57; C5 -0.13 -2.40 2.40; H6 0.01 -3.54 1.48; H7 -0.60 -3.07 3.12; C8 1.30 -1.96 2.71; H9 2.07 -2.68 2.30; H10 1.49 -2.00 3.80; C11 1.40 -0.53 2.18; H12 2.09 0.12 2.72; W(s) 1.32 0.09 0.06; W(s) -1.41 0.09 0.10; W(s) -0.57 -2.53 0.09"}}, "run_times": ["a search for a fragment's poses with the learned potential PET-MAD (76 atoms): 342 s on 16 vCPUs (Intel Xeon).", "a search for a step's saddles with the learned potential PET-MAD (76 atoms): 481 s on 16 vCPUs (AMD EPYC).", "rev-vdW-DF2 search for a saddle and its ends in our DFT code, with the learned potential PET-MAD choosing the steps (76 atoms): 6,746 s on 16 vCPUs (Intel Xeon).", "rev-vdW-DF2 relaxation of a slab in our DFT code (64 atoms): 78 s on 16 vCPUs (Intel Xeon).", "rev-vdW-DF2 single point on a slab in our DFT code, with a search for lower electronic states, 3 runs (64 to 76 atoms): 122 to 1,031 s each on 16 vCPUs (AMD EPYC, Intel Xeon).", "r²SCAN+rVV10 single point on a slab in our DFT code, with a search for lower electronic states, 2 runs (64 to 76 atoms): 151 to 163 s each on 16 vCPUs (AMD EPYC).", "optB88-vdW single point on a slab in our DFT code, with a search for lower electronic states, 2 runs (64 to 76 atoms): 45 to 149 s each on 16 vCPUs (AMD EPYC, Intel Xeon).", "RPBE single point on a slab in our DFT code, with a search for lower electronic states, 2 runs (64 to 76 atoms): 29 to 48 s each on 16 vCPUs (AMD EPYC).", "searches for saddles and their ends with a learned potential, and not DFT (76 atoms): 17 s on one shared H100.", "rev-vdW-DF2 force constants of an adsorbate by finite differences in our DFT code, 2 runs (76 atoms): 1,005 to 1,649 s each on 16 vCPUs (AMD EPYC, Intel Xeon)."]}